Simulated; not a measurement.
{"formula": "KAg2AlF6", "space_group": "R-3", "property": "relaxed structure and formation energy", "method": {"name": "r²SCAN", "program": "dft", "known_error": "On oxides and halides in our tests, it missed measured formation enthalpies by 0.07 eV per atom and volumes by 1% on average. Its competing phases and elements may have used any of our builds. Put on one zero, their energies agreed within 0.13 meV per atom in nine of ten, but about one magnetic run in fifty ended in another state."}, "notes": ["A learned potential took the relaxation's first steps, and DFT finished it. No distortion of lower symmetry was looked for, except any that an order of spins or orbitals brings, so the crystal may be unstable against one.", "The hull is built from a list of measured and predicted phases of these elements, in the same method. Most of those were relaxed by a learned potential and then loosely by DFT, which in a few left the potential's cell as it was.", "In our tests the cohesive energies of 22 transition metals missed by 0.4 eV per atom on average, and a compound carries its elements' errors in proportion.", "The formation energy is relative to bcc K, fcc Ag, fcc Al and F₂ molecules.", "Our list of phases has no other structure of this formula, so none was compared.", "r²SCAN puts Cu's and Ag's filled d levels too high, so such a compound's gap is typically 1 to 2 eV too narrow, and can close."], "values": {"formation_energy_eV_per_atom": -2.637, "energy_above_hull_meV_per_atom": 25, "cohesive_energy_eV_per_atom": 4.18, "band_gap_eV": 3.02, "gap_is_direct": true, "least_direct_gap_eV": 3.02, "density_g_per_cm3": 4.59, "volume_Å3_per_atom": 14.32, "magnetic_order": "none", "dimensions_of_bonding": 3, "is_polar": false, "nearest_neighbours_Å": {"Al–F": 1.81, "Ag–F": 2.35, "K–F": 2.58}, "neighbours": {"K": "6 F at 2.58 Å [KF₆ octahedron, angles 82 to 98°]", "Ag": "6 F (3 at 2.35 and 3 at 2.70 Å)", "Al": "6 F at 1.81 Å [AlF₆ octahedron]", "F": "1 Al at 1.81 Å, 2 Ag at 2.35 and 2.70 Å and 1 K at 2.58 Å"}, "shortest_distances_of_other_pairs_Å": {"Ag–Al": 3.31, "K–Ag": 3.58, "Ag–Ag": 3.97}, "lowest_mixture_of_other_formulas": [{"formula": "Ag2AlF5", "space_group": "Immm", "share_of_atoms": 0.4, "formation_energy_eV_per_atom": -2.545, "structure_is_from": "Alexandria"}, {"formula": "K2AlF5", "space_group": "Pnma", "share_of_atoms": 0.4, "formation_energy_eV_per_atom": -3.531, "structure_is_by_analogy": true}, {"formula": "AgF", "space_group": "P6_3/mmc", "share_of_atoms": 0.2, "formation_energy_eV_per_atom": -1.159, "structure_is_from": "our own calculations"}], "energy_above_that_mixture_meV_per_atom": 25}, "structure": {"cell": {"a": 5.965, "c": 13.937}, "sites": [["K", "3a", 0, 0, 0], ["Ag", "6c", 0, 0, 0.2626], ["Al", "3b", 0, 0, 0.5], ["F", "18f", 0.0112, 0.2535, 0.5753]], "relaxed_in": "r²SCAN", "before_relaxation": {"source": "a calculated one from the Alexandria database", "space_group": "R-3", "cell": {"a": 6.066, "c": 14.367}, "sites": [["K", "3a", 0, 0, 0], ["Ag", "6c", 0, 0, 0.2657], ["Al", "3b", 0, 0, 0.5], ["F", "18f", 0.0088, 0.2516, 0.5744]]}}, "notes_on_the_results": {"notes": ["Through its 6 F, Ag shares a face with 1 Al, edges with 3 Ag, and corners with 3 Al. Through its 6 F, Al shares faces with 2 Ag, and corners with 6 Ag. That count leaves out K.", "The AgF in the mixture lies 20 meV per atom below a measured form, which is in space group Fm-3m (COD 9008598).", "No moments survive from a start with parallel spins.", "The band gap is direct, at Γ. The valence bands are as high at a point near k = (0.1, 0.19, 0.05), to within 0.01 eV. Here k is in the reciprocal axes of the conventional cell."]}, "run_times": {"relaxation_and_ground_state": ["The learned potential PET-MAD, first guess at the structure, which DFT may not use (10 atoms): 12 s on 4 vCPUs (AMD EPYC).", "r²SCAN single point, 2 runs (10 atoms): 8 s (4×4×4 k-mesh, spin-polarised) and 13 s (7×7×7 k-mesh) on 4 vCPUs (Intel Xeon).", "r²SCAN relaxation (10 atoms, 4×4×4 k-mesh, 6 steps): 12 s on 4 vCPUs (Intel Xeon).", "r²SCAN single point with band energies, 2 runs (10 atoms, 4×4×4 k-mesh): 4 s (bands at 18 k-points) and 14 s (bands at 81 k-points) on 4 vCPUs (Intel Xeon).", "Together these used 4.2 vCPU-minutes."]}}